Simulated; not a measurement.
{"formula": "NaInWF6", "space_group": "P-31c", "property": "orbital make-up of the electronic states", "method": {"name": "r²SCAN+U (U = 3 eV on W), with Löwdin's projections of the states", "program": "our DFT code", "known_error": "In our tests on eleven compounds of Cr to Ni, VASP's U, which acts on other orbitals than our DFT code's, gave the d states 1 to 9 points more of the valence edge, in one made the lowest empty state another band's, and moved the d states' centre up by up to 0.4 eV and the anion's p down by up to 0.6 in the five where those were compared, while another choice of orbitals often changes a share by 10 to 60% of itself."}, "notes": ["Our DFT code projects the states on free atoms' orbitals, made orthogonal by Löwdin's method, and our own script averages over energy, so counts and shares are approximate.", "A shell's centre is the mean energy of the middle 80% of its filled states, over all its element's atoms, and its marks are the means around their 10% and 90% points. Its count includes its share of the bonds, so a formally empty shell has one too.", "What a shell has below the lowest energy that is counted, as in the 2s bands of N, O and F, is left out, so its count can be short.", "Energies are from the valence-band top, and states are counted down to −12 eV, or −17 for In 5s. A shell may have gaps between its marks, so its centre is a mean and needn't be a level. Weight in a distant band can pull a mark far out, and the centre too.", "The U lowers the filled states of the shell that it acts on and raises the empty ones, so these figures depend on its size.", "The shares of the highest filled and the lowest empty state are means over any states that are degenerate with them. Those within 0.3 eV can differ, since a flatter band nearby can outweigh that state.", "The rest of the states lies in shells that aren't named, such as most elements' outer s, or in no orbital, as between the atoms. Most metals' empty p shells aren't projected on, so their neighbours' counts and shares take in part of that weight.", "These states are calculated without spin–orbit coupling, which would split In 5p and W 5d.", "The remaining notes are on the crystal's structure and ground state.", "The gap in r²SCAN+U may be too narrow, but a U on Mo or W can also open a gap in a crystal that is really a metal.", "The magnetic orders were compared without spin–orbit coupling, which is strong on W, and can change which is lowest.", "r²SCAN+U can choose the wrong magnetic order, or give one to a crystal that really has none."], "caution": "The crystal's structure or ground state is in some doubt; see the notes after the results.", "structure": {"cell": {"a": 5.741, "c": 11.502}, "sites": [["Na", "2c", "1/3", "2/3", 0.25], ["In", "2b", 0, 0, 0], ["W", "2d", "2/3", "1/3", 0.25], ["F", "12i", 0.043, 0.3908, 0.6514]], "relaxed_in": "r²SCAN+U (U = 3 eV on W)", "starting_structure": "a calculated one from the Alexandria database"}, "values": {"filled_shells": {"In 5s": {"electrons_per_atom": 1.9, "centre_eV": -1.78, "lower_mark_eV": -5.9, "upper_mark_eV": -1.2}, "In 5p": {"electrons_per_atom": 0.3, "centre_eV": -5.58, "lower_mark_eV": -7.0, "upper_mark_eV": -2.9}, "W 5d": {"electrons_per_atom": 3.3, "centre_eV": -4.3, "lower_mark_eV": -7.1, "upper_mark_eV": -0.3}, "F 2p": {"electrons_per_atom": 5.6, "centre_eV": -5.29, "lower_mark_eV": -6.9, "upper_mark_eV": -4.3}}, "shares_within_0.3_eV_of_the_valence_band_top_percent": {"W 5d": 55, "F 2p": 34, "In 5s": 8, "In 5p": 1, "the rest": 2}, "shares_within_0.3_eV_of_the_conduction_band_bottom_percent": {"W 5d": 78, "F 2p": 17, "In 5p": 2, "the rest": 3}, "shares_of_the_highest_filled_state_percent": {"W 5d": 47, "F 2p": 36, "In 5s": 15, "the rest": 2}, "shares_of_the_lowest_empty_state_percent": {"W 5d": 77, "F 2p": 15, "In 5p": 5, "the rest": 2}, "other_spins_edge_below_the_valence_band_top_eV": 1.12, "other_spins_edge_above_the_conduction_band_bottom_eV": 0.92, "top_and_bottom_have_opposite_spins": false}, "ground_state": {"method": "r²SCAN+U", "program": "our DFT code", "energy_above_hull_meV_per_atom": 131, "magnetic_order": "ferromagnetic", "kind_of_order_is_decided_in_this_method": false}, "notes_on_the_results": {"notes": ["The remaining notes are on the crystal's structure and ground state.", "The lowest calculated mixture of competing phases rests on the fitted energy of W, with which that metal's compounds are usually off by 0.1 eV for each of its atoms, and seldom by over 0.3. Alloys and other metal-rich compounds of W are left out in r²SCAN+U, and one of them might lower the mixture.", "The magnetic order is undecided, since the lowest states are too close to rank with confidence.", "The gap depends on the order: in r²SCAN+U and on the same k-points, another state, with opposed spins and no net moment, has a gap that is 0.19 eV wider.", "The electrons with a U may settle in several states, and this is the lowest that a search found in this cell."]}, "run_times": {"this_property": ["Our DFT code, r²SCAN+U single point with density of states (18 atoms, 75 k-points, 605-point k-mesh for the density of states, spin-polarised): 47 s on 16 vCPUs (Intel Xeon)."]}}